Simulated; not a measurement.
{"formula": "ZnNiFe4O8", "space_group": "R3m", "property": "phonon spectrum", "method": {"name": "harmonic phonons by finite displacements in r²SCAN+U", "program": "The DFT code for the forces and phonopy 4.13 for the interpolation, with our own scripts for the force constants and sums", "known_error": "In our tests of r²SCAN on magnetic insulators, mostly with a U, the highest optical frequency at Γ, without any longitudinal shift, was typically 1% from the measured one and at worst 35% (17 crystals), and the entropy, which lacks the spins' part, up to 22% too low (4)."}, "notes": ["The force constants are from frozen waves at 4 distinct wavevectors, on a superlattice that is at least 11 Å across.", "The LO–TO splitting is from Born charges and ε∞ found by perturbation theory with PBEsol+U, on the crystal as relaxed in PBEsol+U, with a U of 3.5 eV on Fe and 6.2 eV on Ni, so the longitudinal modes and the highest frequency are less sure than the rest.", "The sums over the modes are given whether or not the crystal survives to each temperature, and leave out anharmonicity, thermal expansion and the spins' part.", "The forces are those of its calculated ferrimagnetic order at 0 K.", "An instability between the calculated wavevectors could be missed, as could a weak one to a uniform strain.", "The Debye temperature is that of a Debye spectrum with the same mean frequency, and can lie far from the usual one, which rests on the sound waves.", "The dispersion's lines are in the reciprocal axes of the conventional cell, and run from Γ up to the wave that doubles the primitive cell. A point with * is interpolated, which is least sure for the lowest branches, and can make a real mode imaginary. At ζ = 0 the longitudinal modes have their shift for that direction.", "Wavevectors q are in the reciprocal axes of the conventional cell.", "The remaining notes are on the crystal's structure and ground state.", "In our tests on oxides, the gap in r²SCAN with a U missed measured ones by 0.5 eV on average, and was about as often too wide as too narrow.", "r²SCAN+U can choose the wrong magnetic order, or give one to a crystal that really has none."], "values": {"has_imaginary_modes": false, "highest_frequency_cm-1": 684, "optical_frequencies_at_gamma_cm-1": [132, 141, 141, 169, 170, 170, 198, 198, 208, 218, 218, 322, 322, 329, 330, 338, 338, 342, 342, 350, 350, 369, 388, 388, 391, 399, 466, 475, 475, 485, 485, 522, 545, 545, 556, 591, 591, 661, 684], "frequencies_at_zone_boundary_cm-1": {"q = (0, 0, 3/2)": [93, 93, 128, 133, 133, 170, 170, 170, 184, 184, 224, 232, 247, 247, 249, 319, 319, 335, 335, 343, 348, 348, 376, 376, 382, 383, 391, 391, 461, 465, 465, 487, 493, 493, 537, 537, 582, 582, 594, 605, 666, 676], "q = (1/2, 0, 1/2)": [97, 100, 120, 126, 134, 161, 165, 176, 203, 206, 222, 246, 251, 270, 272, 292, 305, 327, 333, 342, 352, 355, 364, 372, 378, 383, 402, 414, 458, 459, 463, 474, 487, 514, 528, 545, 548, 574, 612, 636, 666, 672], "q = (0, 1/2, 1)": [116, 121, 133, 133, 165, 169, 178, 179, 195, 198, 230, 241, 243, 248, 287, 291, 298, 325, 334, 342, 347, 353, 374, 379, 394, 394, 404, 433, 433, 446, 485, 490, 502, 506, 531, 538, 544, 565, 630, 631, 642, 662]}, "dispersion_cm-1": {"(ζ, 0, 0)": {"ζ = 0": [0, 0, 0, 132, 141, 142, 169, 170, 170, 198, 202, 208, 218, 219, 322, 323, 329, 330, 338, 341, 342, 346, 350, 369, 387, 388, 391, 399, 453, 466, 475, 475, 485, 485, 522, 545, 556, 590, 591, 642, 661, 684], "ζ = 3/4*": [87, 110, 136, 145, 148, 159, 159, 182, 185, 189, 199, 226, 237, 259, 290, 308, 312, 335, 341, 343, 349, 356, 366, 367, 378, 387, 403, 405, 457, 461, 462, 480, 492, 502, 535, 541, 555, 579, 604, 638, 650, 674], "ζ = 3/2": [116, 121, 133, 133, 165, 169, 178, 179, 195, 198, 230, 241, 243, 248, 287, 291, 298, 325, 334, 342, 347, 353, 374, 379, 394, 394, 404, 433, 433, 446, 485, 490, 502, 506, 531, 538, 544, 565, 630, 631, 642, 662]}, "(ζ, ζ, 0)": {"ζ = 0": [0, 0, 0, 132, 141, 142, 169, 170, 170, 198, 202, 208, 218, 219, 322, 323, 329, 330, 338, 341, 342, 346, 350, 369, 387, 388, 391, 399, 453, 466, 475, 475, 485, 485, 522, 545, 556, 590, 591, 642, 661, 684], "ζ = 1/3*": [111, 126, 132, 145, 149, 159, 178, 184, 187, 191, 229, 243, 255, 267, 277, 286, 308, 326, 330, 344, 353, 358, 362, 370, 376, 391, 416, 424, 440, 451, 476, 481, 498, 523, 531, 541, 545, 558, 624, 640, 650, 663], "ζ = 1/2": [116, 121, 133, 133, 165, 169, 178, 179, 195, 198, 230, 241, 243, 248, 287, 291, 298, 325, 334, 342, 347, 353, 374, 379, 394, 394, 404, 433, 433, 446, 485, 490, 502, 506, 531, 538, 544, 565, 630, 631, 642, 662]}, "(0, 0, ζ)": {"ζ = 0": [0, 0, 0, 132, 141, 141, 170, 170, 175, 198, 198, 208, 218, 218, 322, 322, 330, 330, 338, 338, 342, 342, 350, 350, 388, 388, 391, 396, 432, 466, 475, 475, 485, 485, 545, 545, 556, 591, 591, 625, 664, 684], "ζ = 3/4*": [57, 57, 126, 130, 149, 149, 166, 166, 180, 184, 184, 217, 235, 235, 307, 329, 329, 337, 337, 337, 341, 341, 355, 355, 387, 388, 393, 393, 447, 471, 471, 475, 487, 487, 541, 541, 570, 587, 587, 623, 661, 682], "ζ = 3/2": [93, 93, 128, 133, 133, 170, 170, 170, 184, 184, 224, 232, 247, 247, 249, 319, 319, 335, 335, 343, 348, 348, 376, 376, 382, 383, 391, 391, 461, 465, 465, 487, 493, 493, 537, 537, 582, 582, 594, 605, 666, 676]}}, "density_of_states": {"bin_width_cm-1": 40, "percent_of_modes": [0, 1, 3, 9, 11, 5, 5, 5, 13, 10, 4, 8, 6, 7, 3, 4, 5, 0]}, "mean_frequency_cm-1": 357, "mean_frequency_by_element_cm-1": {"Zn": 192, "Ni": 232, "Fe": 252, "O": 446}, "debye_temperature_of_the_mean_frequency_K": 685, "widest_gap_cm-1": 0, "zero_point_energy_meV_per_atom": 66.4, "vibrational_free_energy_meV_per_atom": {"50 K": 66, "100 K": 65, "200 K": 58, "298 K": 43, "600 K": -37, "1000 K": -201}, "vibrational_entropy_J_per_K_mol_atoms": {"50 K": 0.6, "100 K": 3.4, "200 K": 10.8, "298 K": 17.7, "600 K": 32.8, "1000 K": 44.9}, "isochoric_heat_capacity_J_per_K_mol_atoms": {"50 K": 1.9, "100 K": 6.7, "200 K": 15.0, "298 K": 19.2, "600 K": 23.2, "1000 K": 24.3}, "isochoric_specific_heat_at_298_K_J_per_g_K": 0.565, "mean_on_site_force_constant_N_per_m": {"Zn": 175, "Ni": 216, "Fe": 257, "O": 204}, "rms_displacement_along_one_axis_at_298_K_Å": {"Zn": 0.072, "Ni": 0.065, "Fe": 0.066, "O": 0.071}, "rms_displacement_along_one_axis_at_0_K_Å": {"Zn": 0.04, "Ni": 0.038, "Fe": 0.039, "O": 0.052}, "rms_displacement_by_axis_at_298_K_Å": {"Zn": {"c": 0.072, "perpendicular to c": 0.072}, "Ni": {"c": 0.06, "perpendicular to c": 0.068}, "Fe": {"c": 0.07, "perpendicular to c": 0.064}, "O": {"c": 0.071, "perpendicular to c": 0.071}}}, "structure": {"cell": {"a": 5.959, "c": 14.468}, "sites": [["Zn", "3a", 0, 0, 0], ["Ni", "3a", 0, 0, 0.3774], ["Fe", "3a", 0, 0, 0.7553], ["Fe", "9b", 0.1647, 0.8353, 0.2118], ["O", "3a", 0, 0, 0.136], ["O", "3a", 0, 0, 0.6224], ["O", "9b", 0.1596, 0.8404, 0.4655], ["O", "9b", 0.1783, 0.8217, 0.9555]], "relaxed_in": "r²SCAN+U (U = 2.4 eV on Ni and 2.5 eV on Fe)", "starting_structure": "a calculated one from the Materials Project"}, "ground_state": {"method": "r²SCAN+U", "program": "dft", "energy_above_hull_meV_per_atom": 8, "magnetic_order": "ferrimagnetic"}, "notes_on_the_results": {"notes": ["The optical frequencies at Γ are without the shift of the longitudinal modes, which takes none above the highest.", "The zone's boundary is listed only where a wave doubles the cell. The softest mode there has 61% of its kinetic energy on Fe, 23% on O and 16% on Zn, and moves the atoms mostly perpendicular to c. Fe moves furthest.", "The spectrum has no gap wider than 6 cm⁻¹."]}, "run_times": {"this_property": ["r²SCAN+U single point (14 atoms, 6×6×6 k-mesh, spin-polarised): 39 s on 4 vCPUs (AMD EPYC).", "r²SCAN+U single point, 83 runs (spin-polarised): from 24 s (14 atoms, 6×6×6 k-mesh) to 94 s (28 atoms, 108 k-points) on 16 vCPUs, summing to 75 min.", "PBEsol+U single point, 2 runs (14 atoms, spin-polarised): 11 s (4×4×4 k-mesh) and 28 s (7×7×7 k-mesh) on 4 vCPUs (AMD EPYC).", "PBEsol+U relaxation (14 atoms, 4×4×4 k-mesh, spin-polarised, 5 steps): 21 s on 4 vCPUs (AMD EPYC).", "PBEsol+U single point with band energies (14 atoms, 7×7×7 k-mesh, bands at 61 k-points, spin-polarised): 16 s on 16 vCPUs (AMD EPYC).", "PBEsol+U single point with band energies, 2 runs (14 atoms, 7×7×7 k-mesh, spin-polarised): 38 s (bands at 19 k-points) and 38 s (bands at 15 k-points) on 4 vCPUs (AMD EPYC).", "PBEsol+U DFPT permittivity and Born charges with their ground state (14 atoms, 5×5×5 k-mesh, further k-points of its own for the field's response, spin-polarised): 44 s on 16 vCPUs (AMD EPYC).", "phonopy, phonon spectrum and thermal properties from given force constants (14 atoms): 3 s on 4 vCPUs (AMD EPYC).", "phonopy, phonon density of states from given force constants (14 atoms): 3 s on 4 vCPUs (AMD EPYC).", "phonopy, phonon dispersion from given force constants (14 atoms): 2 s on 4 vCPUs (AMD EPYC).", "Together these used 21 vCPU-hours."]}}